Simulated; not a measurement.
{"formula": "Co2Si(P2O7)2", "space_group": "C2/c", "property": "electric field gradients and quadrupole couplings", "method": {"name": "r²SCAN+U (U = 2.3 eV on Co)", "program": "dft", "known_error": "In our tests on 74 crystals, none a known magnet or with a U, 83 quadrupole couplings lay typically 10% from the measured ones, but small ones can be far off, and in four salts with nearly degenerate d orbitals Fe's Mössbauer splittings were mostly 1.6 to 3 times too large."}, "notes": ["The gradients are for atoms at rest. Vzz is the tensor's principal value of largest size. A coupling is the size of eQVzz/h, for the isotope's tabulated quadrupole moment Q (Stone, IAEA, INDC(NDS)-0833, 2021). A site's number counts its element's sites in the structure's order.", "The gradients are those of the magnetic state, whose order, uneven filling of the orbitals or slight distortion can give a site a gradient or an asymmetry that the structure's symmetry forbids. Where it makes a site's atoms differ, the largest is given. An NQR line leaves out the hyperfine field of that order, which would split it.", "The remaining notes are on the crystal's structure and ground state.", "In our tests on oxides, the gap in r²SCAN with a U missed measured ones by 0.5 eV on average, and was about as often too wide as too narrow.", "r²SCAN+U can choose the wrong magnetic order, or give one to a crystal that really has none."], "caution": "The crystal's structure or ground state is in some doubt; see the notes after the results.", "values": {"sites": {"Co": {"Vzz_1e21_V_per_m2": 9.26, "asymmetry": 0.41, "Vzz_axis": "at 69° to its shortest bond (to O)", "isotope": "59Co", "quadrupole_coupling_size_MHz": 94.1, "highest_NQR_line_MHz": 19.8}, "Si": {"Vzz_1e21_V_per_m2": -1.3, "asymmetry": 0.43}, "P1": {"Vzz_1e21_V_per_m2": -6.01, "asymmetry": 0.66}, "P2": {"Vzz_1e21_V_per_m2": -6.3, "asymmetry": 0.56}, "O1": {"Vzz_1e21_V_per_m2": 12.3, "asymmetry": 0.28, "isotope": "17O", "quadrupole_coupling_size_MHz": 7.61, "highest_NQR_line_MHz": 2.25}, "O2": {"Vzz_1e21_V_per_m2": 13.3, "asymmetry": 0.05, "isotope": "17O", "quadrupole_coupling_size_MHz": 8.26, "highest_NQR_line_MHz": 2.48}, "O3": {"Vzz_1e21_V_per_m2": 13.3, "asymmetry": 0.51, "isotope": "17O", "quadrupole_coupling_size_MHz": 8.24, "highest_NQR_line_MHz": 2.36}, "O4": {"Vzz_1e21_V_per_m2": 8.93, "asymmetry": 0.18, "isotope": "17O", "quadrupole_coupling_size_MHz": 5.53, "highest_NQR_line_MHz": 1.65}, "O5": {"Vzz_1e21_V_per_m2": 9.29, "asymmetry": 0.07, "isotope": "17O", "quadrupole_coupling_size_MHz": 5.75, "highest_NQR_line_MHz": 1.72}, "O6": {"Vzz_1e21_V_per_m2": 8.58, "asymmetry": 0.66, "isotope": "17O", "quadrupole_coupling_size_MHz": 5.31, "highest_NQR_line_MHz": 1.49}, "O7": {"Vzz_1e21_V_per_m2": 8.79, "asymmetry": 0.63, "isotope": "17O", "quadrupole_coupling_size_MHz": 5.44, "highest_NQR_line_MHz": 1.53}}}, "structure": {"cell": {"a": 16.95, "b": 4.956, "c": 12.269, "beta": 103.25}, "sites": [["Co", "8f", 0.2466, 0.1489, 0.1305], ["Si", "4e", 0, 0.8418, 0.25], ["P", "8f", 0.1249, 0.3658, 0.6339], ["P", "8f", 0.1359, 0.1682, 0.414], ["O", "8f", 0.0445, 0.3488, 0.6762], ["O", "8f", 0.0644, 0.0321, 0.33], ["O", "8f", 0.094, 0.2194, 0.516], ["O", "8f", 0.1426, 0.3449, 0.1179], ["O", "8f", 0.1538, 0.4311, 0.3663], ["O", "8f", 0.1924, 0.1962, 0.7039], ["O", "8f", 0.2048, 0.0269, 0.953]], "relaxed_in": "r²SCAN+U (U = 2.3 eV on Co)", "starting_structure": "a measured one from the Crystallography Open Database"}, "ground_state": {"method": "r²SCAN+U", "program": "dft", "energy_above_hull_meV_per_atom": 0, "magnetic_order": "antiferromagnetic"}, "notes_on_the_results": {"notes": ["By Löwdin's projections, Co's d orbitals hold 7.19 electrons, and dxy + dx²−y² − (dxz + dyz)/2 − dz² is +0.30, with z along the axis of Vzz. These counts move charge from anions to cations, so they compare only between sites with like neighbours, and to about 0.03 electron. A positive imbalance makes Vzz more positive, but uneven p orbitals, which aren't counted, often outweigh it.", "The remaining notes are on the crystal's structure and ground state.", "The electrons with a U may settle in several states, and this is the lowest that a search found in this cell."]}, "run_times": {"this_property": ["r²SCAN+U single point with electric field gradients (42 atoms, 96 k-points, spin-polarised): 1.9 min on 16 vCPUs (AMD EPYC).", "r²SCAN+U single point (42 atoms, 96 k-points, spin-polarised): 3.6 min on 16 vCPUs (AMD EPYC).", "Together these used 89 vCPU-minutes."]}}